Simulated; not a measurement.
{"formula": "Sr5In", "space_group": "Cmmm", "property": "magnetic ground state among collinear orders", "method": {"name": "r²SCAN", "program": "dft", "known_error": "On metals with no moment on V to Ni or in an f shell in our tests, it told rightly whether a magnet has a net moment or is an antiferromagnet in 4 of 7, gave moments to 7 of 18 that have no magnetic order, and made weak magnets' moments several times too large. Its competing phases and elements may have used any of our builds. Put on one zero, their energies agreed within 0.13 meV per atom in nine of ten, but about one magnetic run in fifty ended in another state."}, "notes": ["The moments are spins alone, and a site's is that within a sphere whose radius is about 0.4 of its atom's shortest bond."], "caution": "Some of these results are doubtful; see the notes after them.", "structure": {"cell": {"a": 5.73, "b": 16.19, "c": 5.862}, "sites": [["Sr", "2a", 0, 0, 0], ["Sr", "4i", 0, 0.3459, 0], ["Sr", "4j", 0, 0.1469, 0.5], ["In", "2c", 0.5, 0, 0.5]], "relaxed_in": "r²SCAN", "starting_structure": "a calculated one from the Alexandria database"}, "values": {"magnetic_order": "antiferromagnetic", "kind_of_order_is_decided_in_this_method": true, "net_moment_μB_per_formula_unit": 0.0, "site_moments_μB": {"In": [0.13, -0.13]}}, "ground_state": {"method": "r²SCAN", "program": "dft", "energy_above_hull_meV_per_atom": 93}, "notes_on_the_results": {"notes": ["By their coarse meshes of k-points, the list's energies can be several meV off.", "Another structure of this formula, one from Alexandria in space group C2/m, lies 49 meV per atom below the crystal.", "Spins are parallel out to 8.20 Å, and opposed in all of the In–In pairs at 8.59 Å and in all at 10.40 Å. The spins form alternating (010) layers, 8.1 Å apart. Only some starts reach its moments, and DFT often gives such a metal moments that the real one lacks, so this one's may not be real.", "This is the lowest state found from eight collinear starts. The list's distances and energies, per In, are from rougher runs with fewer k-points, on the structure relaxed from parallel spins. With the two compared states relaxed and with the full k-points, this state lies 38 meV per In below parallel spins."]}}